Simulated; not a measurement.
{"formula": "Sc6GeTe2", "space_group": "Pnma", "property": "relaxed structure and formation energy", "method": {"name": "r²SCAN", "program": "dft", "known_error": "On compounds other than oxides and halides in our tests, it missed measured formation enthalpies by 0.06 eV per atom and volumes by 1.6% on average. Its competing phases and elements may have used any of our builds. Put on one zero, their energies agreed within 0.13 meV per atom in nine of ten, but about one magnetic run in fifty ended in another state."}, "notes": ["A learned potential took the relaxation's first steps, and DFT finished it. No distortion of lower symmetry was looked for, except any that an order of spins or orbitals brings, so the crystal may be unstable against one.", "The values with spin–orbit coupling rest on a further run, with no atom moved and the spins started along c. All the others leave it out.", "The hull is built from a list of measured and predicted phases of these elements, in the same method. Most of those were relaxed by a learned potential and then loosely by DFT, which in a few left the potential's cell as it was.", "In our tests the cohesive energies of 22 transition metals missed by 0.4 eV per atom on average, and a compound carries its elements' errors in proportion.", "The states at the Fermi level are averaged over about 0.1 eV.", "A label such as Sc1 counts that element's sites, in the structure's order.", "The formation energy is relative to hcp Sc (ferromagnetic in r²SCAN, unlike the real metal; the moments lower that metal by about 40 meV per Sc atom), diamond Ge and trigonal Te.", "Our list of phases has no other structure of this formula, so none was compared."], "caution": "Some of these results are doubtful; see the notes after them.", "structure": {"cell": {"a": 19.594, "b": 3.975, "c": 10.627}, "sites": [["Sc", "4c", 0.0052, 0.25, 0.1075], ["Sc", "4c", 0.107, 0.25, 0.8309], ["Sc", "4c", 0.1546, 0.25, 0.5399], ["Sc", "4c", 0.2737, 0.25, 0.2517], ["Sc", "4c", 0.3626, 0.25, 0.5697], ["Sc", "4c", 0.4769, 0.25, 0.8798], ["Ge", "4c", 0.4234, 0.25, 0.1464], ["Te", "4c", 0.1236, 0.25, 0.2761], ["Te", "4c", 0.2375, 0.25, 0.9679]], "relaxed_in": "r²SCAN", "before_relaxation": {"source": "a guess, made by putting other elements into another crystal's structure, and relaxing or resizing it with learned potentials", "space_group": "Pnma", "cell": {"a": 19.723, "b": 3.951, "c": 10.647}, "sites": [["Sc", "4c", 0.0055, 0.25, 0.1092], ["Sc", "4c", 0.1073, 0.25, 0.8287], ["Sc", "4c", 0.1549, 0.25, 0.541], ["Sc", "4c", 0.2736, 0.25, 0.2512], ["Sc", "4c", 0.3625, 0.25, 0.5694], ["Sc", "4c", 0.4759, 0.25, 0.8788], ["Ge", "4c", 0.4249, 0.25, 0.1433], ["Te", "4c", 0.1245, 0.25, 0.2766], ["Te", "4c", 0.2376, 0.25, 0.9692]]}}, "values": {"formation_energy_eV_per_atom": -0.903, "energy_above_hull_meV_per_atom": 0, "cohesive_energy_eV_per_atom": 4.52, "band_gap_eV": 0.0, "states_at_fermi_level_per_eV_per_atom": 0.64, "unenhanced_sommerfeld_coefficient_mJ_per_K2_per_mol_of_atoms": 1.5, "density_g_per_cm3": 4.8, "volume_Å3_per_atom": 22.99, "magnetic_order": "antiferromagnetic", "kind_of_order_is_decided_in_this_method": false, "net_moment_μB_per_formula_unit": 0.0, "formation_energy_with_spin_orbit_eV_per_atom": -0.898, "band_gap_with_spin_orbit_eV": 0.0, "states_at_fermi_level_with_spin_orbit_per_eV_per_atom": 0.64, "dimensions_of_bonding": 3, "is_polar": false, "nearest_neighbours_Å": {"Sc–Ge": 2.75, "Sc–Te": 2.87}, "neighbours": {"Sc1": "1 Te at 2.93 Å, 10 Sc at 3.03 to 3.55 Å and 1 Ge at 3.07 Å", "Sc2": "2 Ge at 2.85 Å, 1 Te at 2.94 Å and 9 Sc at 3.04 to 3.55 Å", "Sc3": "2 Ge at 2.75 Å, 3 Te (1 at 2.87 and 2 at 3.00 Å) and 6 Sc at 3.23 to 3.67 Å", "Sc4": "4 Te (1 at 2.95, 2 at 3.05 and 1 at 3.10 Å), 1 Ge at 3.14 Å and 4 Sc (2 at 3.18 and 2 at 3.32 Å)", "Sc5": "4 Te (2 at 2.97 and 2 at 2.99 Å) and 5 Sc (2 at 3.28, 2 at 3.29 and 1 at 3.37 Å)", "Sc6": "3 Ge (2 at 2.80 and 1 at 3.02 Å), 2 Te at 3.01 Å and 8 Sc at 3.36 to 3.67 Å", "Ge": "9 Sc at 2.75 to 3.14 Å", "Te1": "7 Sc at 2.87 to 3.01 Å", "Te2": "8 Sc at 2.94 to 3.10 Å"}, "shortest_distances_of_other_pairs_Å": {"Ge–Ge": 3.97}, "lowest_mixture_of_other_formulas": [{"formula": "Sc8GeTe3", "space_group": "Pm", "share_of_atoms": 0.889, "formation_energy_eV_per_atom": -0.908, "structure_is_by_analogy": true}, {"formula": "Sc5Ge3", "space_group": "P6_3/mcm", "share_of_atoms": 0.099, "formation_energy_eV_per_atom": -0.919, "structure_is_from": "the Materials Project"}, {"formula": "Sc", "share_of_atoms": 0.012}], "energy_above_that_mixture_meV_per_atom": -5}, "notes_on_the_results": {"notes": ["Through its 1 to 4 Te, each Sc shares a face with 0 to 1 Sc, edges with 0 to 7 Sc, and corners with 6 to 18 Sc (Sc–Te–Sc 64 to 144°). That count leaves out Ge.", "The relaxed crystal is itself among the listed phases, one built by analogy with a form of Sc₆CdTe₂.", "The magnetic order is undecided, since the lowest states are too close to rank with confidence. DFT often gives a metal weak moments that the real one lacks, so this one's may not be real."]}, "run_times": {"relaxation_and_ground_state": ["The learned potential PET-MAD, first guess at the structure, which DFT may not use (36 atoms): 11 s on 4 vCPUs (Intel Xeon).", "r²SCAN single point, 17 runs: from 21 s (36 atoms, 72 k-points, light settings) to 6.3 min (72 atoms, 36 k-points, spin-polarised, light settings) on 16 vCPUs (AMD EPYC), summing to 59 min.", "r²SCAN relaxation (36 atoms, 48 k-points, spin-polarised, 5 steps): 1.9 min on 16 vCPUs (AMD EPYC).", "r²SCAN single point with band energies (72 atoms, 56 k-points, bands at 66 k-points, spin-polarised): 10 min on 16 vCPUs (AMD EPYC).", "r²SCAN single point with density of states (72 atoms, 20 k-points, 160-point k-mesh for the density of states, spin-polarised): 6.1 min on 16 vCPUs (AMD EPYC).", "r²SCAN+SOC single point with density of states (72 atoms, 20 k-points, 160-point k-mesh for the density of states): 19 min on 32 vCPUs (AMD EPYC).", "Together these used 31 vCPU-hours."]}}